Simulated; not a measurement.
{"material": "amorphous SiO₂/largely crystalline HfO₂ with an oxide layer of 75% Lu and 25% Be", "family": "dipole layers between amorphous silica and largely crystalline hafnia", "design": {"dopant": "Lu", "codopant": "Be", "share": 25}, "added_cations_1e14_per_cm2": {"Be": 1.81, "Lu": 5.44}, "method": "Learned potentials made this structure. NEP89 quenched the two films, and PET-MAD relaxed them, and then, with every mass set to 25 u, melted the middle of the stack at 5000 K, held it at 3200 K for 4.5 ps, cooled it to 1400 K in 9 ps and then to 100 K, and relaxed it. r²SCAN at 500 eV (PAW, Γ point, dipole correction) then relaxed it for up to 12 steps, towards 0.12 eV/Å. Atoms tagged 0 stayed where the potentials put them, and those tagged 2 moved as one body. The undoped stacks' and crystalline oxides' values were calculated beforehand in the DFT code, with the same PAW files. A threshold shift is the vacuum step of a blank, which is the same stack with a layer of HfO₂, less this stack's.", "check_against_measurements": "This method missed its check: for six elements, differences between mean shifts were 0.32 V off, where 0.25 was allowed and predicting no change gives 0.44. That supports a large change's direction, and not its size. The other quantities are unchecked. No measured shift was compared for Be. No measured shift was compared for Lu.", "limits": "There is no silicon channel, gate metal or fixed charge, and the layer was put at the interface by hand. The potentials have no explicit long-range electrostatics. PET-MAD's energies favour large dipoles more than r²SCAN's do, so it probably exaggerates differences between layers. The slab's free faces can set its gap. The melt's height is fixed by an assumed volume for each oxide, which the added thickness mostly repeats.", "note": "This is one small glass. Its step scatters from glass to glass by 0.6 to 1.2 V, depending on the layer, so only the mean of many is a prediction. A state's shares are as the DFT code divides it among the atoms, and another division would give other shares.", "zero_of_the_shifts": "The blank only adds HfO₂ to HfO₂, which should shift nothing, yet its vacuum step lies 0.26 ± 0.05 V from that of the stack with no layer, for an unknown cause. So the zero of these shifts is unsure by about that much, and those from the blank were mostly more negative than the measured ones. This layer's mean shift is negative from the blank and positive from the stack with no layer, so the calculation doesn't show which way it moves a threshold.", "threshold_shift_of_all_cells_V": {"mean": -0.246, "standard_error": 0.077, "cells": 128, "mean_from_the_stack_with_no_layer": 0.019}, "r2SCAN": {"vacuum_step_hafnia_less_silica_eV": -0.285, "slab_gap_eV": 4.279, "highest_filled_state_shares": {"Si": 0.04, "O": 0.91, "Hf": 0.0, "Be": 0.0, "Lu": 0.05}, "lowest_empty_state_shares": {"Si": 0.01, "O": 0.45, "Hf": 0.52, "Be": 0.0, "Lu": 0.02}, "threshold_shift_V": -0.111, "largest_force_left_eV_per_angstrom": 0.11, "dopants": {"Be": {"effective_coordination_number": 3.11, "oxygen_bond_angstrom": 1.576, "share_of_its_oxygens_on_Si": 0.6, "share_of_its_oxygens_on_Hf": 0.2}, "Lu": {"effective_coordination_number": 5.79, "oxygen_bond_angstrom": 2.238, "share_of_its_oxygens_on_Si": 0.38, "share_of_its_oxygens_on_Hf": 0.73}}, "Si_O_Si_bridges": 40, "oxygens_on_one_Si": 16, "O_O_bonds": 0}, "structure_from_the_learned_potentials": {"cell_angstrom": [10.5, 10.5, 30.0], "elements": "Si O O Si Si Si Si O O Si Si O Si O O O O O O Si O O Si O O O O Si O Si O Si O O O O O O Si O O O Si O Si O Si Si O Si O Si Si O O Si O O O O O O O Si O Si O O O O O O O O O O Hf O O O O O O Hf Hf O Hf Hf Hf Hf O Hf O O Hf Hf Hf O O O O O O Hf Hf O O O O O O O Hf O O Hf O O O O O Hf O Hf O O O O O O O Hf O Hf O Hf Hf O O O Hf O Hf Hf Be Be O O Lu O O O O Lu O O Lu Lu O Lu Lu O O", "tags": "1110011111001010100011011001101010001010101110000111001010011011011101011112112112111111121112112111212211211121221112212111221212211211211122111111111111111111111", "positions_angstrom": [[4.784, 0.885, 14.302], [4.752, 5.077, 10.583], [2.642, 9.416, 12.055], [3.596, 3.694, 6.86], [5.059, 10.08, 8.68], [3.265, 6.124, 18.115], [3.398, 4.851, 13.843], [8.397, 8.576, 11.56], [8.33, 0.718, 12.02], [1.565, 10.48, 12.579], [6.963, 6.134, 8.447], [6.933, 4.547, 8.738], [9.238, 10.005, 11.417], [4.485, 0.013, 5.469], [3.483, 5.999, 12.724], [4.47, 0.942, 7.983], [6.321, 4.697, 17.821], [0.477, 1.61, 8.127], [4.698, 9.013, 7.532], [1.615, 8.083, 7.318], [2.258, 5.969, 10.426], [10.291, 5.861, 9.576], [4.222, 6.594, 6.812], [8.215, 3.468, 10.956], [7.435, 6.384, 14.865], [10.227, 4.294, 7.469], [6.672, 10.283, 8.846], [4.184, 9.111, 11.52], [2.804, 3.458, 13.229], [5.058, 1.201, 6.466], [4.249, 5.705, 16.93], [3.952, 9.093, 6.068], [9.886, 10.352, 9.964], [4.401, 7.62, 5.532], [2.312, 8.982, 6.109], [0.42, 6.954, 7.246], [4.353, 2.215, 15.16], [8.428, 6.353, 7.744], [4.534, 3.606, 9.914], [5.656, 6.439, 7.555], [0.03, 9.83, 12.489], [4.059, 3.789, 8.407], [3.071, 2.252, 12.188], [3.435, 2.839, 10.765], [7.316, 3.283, 9.658], [4.502, 2.638, 6.016], [7.608, 0.792, 7.947], [0.862, 3.185, 7.944], [8.03, 2.126, 8.819], [7.742, 7.05, 11.371], [1.52, 0.41, 14.157], [0.971, 5.023, 10.322], [9.959, 5.845, 7.985], [2.048, 3.235, 6.844], [8.803, 5.941, 11.994], [10.395, 0.1, 8.38], [7.174, 6.927, 9.86], [1.39, 3.783, 9.37], [3.802, 5.15, 6.211], [4.43, 9.994, 10.154], [4.183, 7.642, 10.822], [8.996, 0.065, 7.518], [0.507, 4.608, 11.818], [3.686, 6.176, 11.138], [0.916, 9.347, 8.119], [9.998, 5.274, 12.899], [5.859, 2.716, 10.104], [6.553, 6.751, 12.412], [6.688, 1.162, 6.631], [2.396, 5.293, 15.008], [2.917, 7.122, 7.727], [5.689, 10.155, 18.095], [3.089, 8.032, 20.807], [5.893, 2.258, 17.394], [8.859, 10.413, 20.232], [6.829, 0.326, 24.531], [7.76, 5.735, 16.653], [7.546, 6.737, 18.51], [8.759, 6.102, 22.891], [0.503, 8.843, 19.281], [6.438, 1.597, 19.7], [10.023, 4.062, 22.149], [1.729, 1.397, 11.832], [0.92, 6.49, 15.607], [9.436, 7.581, 18.684], [3.2, 7.792, 18.146], [4.953, 3.787, 16.374], [6.099, 5.831, 19.681], [0.268, 2.403, 21.146], [5.357, 5.903, 23.4], [9.223, 7.669, 20.764], [5.726, 2.398, 21.553], [3.969, 5.574, 19.541], [3.67, 9.494, 23.359], [6.982, 10.041, 19.753], [10.414, 5.992, 21.587], [7.696, 7.681, 22.184], [4.177, 2.75, 20.23], [3.054, 0.096, 17.826], [8.468, 9.312, 18.038], [6.742, 4.904, 24.374], [0.516, 3.069, 16.53], [0.462, 7.603, 22.654], [5.589, 9.945, 23.34], [2.483, 9.316, 19.456], [6.582, 8.303, 20.528], [7.503, 2.769, 22.441], [8.59, 9.101, 14.91], [9.67, 2.63, 19.411], [6.305, 6.133, 21.656], [2.081, 2.566, 22.275], [9.713, 6.616, 16.851], [2.834, 0.637, 22.103], [6.155, 7.973, 23.511], [6.114, 8.533, 15.929], [10.422, 9.851, 14.956], [8.925, 4.205, 17.484], [6.475, 0.358, 21.723], [4.715, 4.189, 22.377], [0.451, 0.263, 16.614], [3.603, 6.634, 23.902], [3.013, 4.156, 21.226], [3.419, 2.801, 17.469], [9.149, 2.888, 15.654], [8.638, 9.36, 22.802], [9.982, 0.894, 22.246], [1.216, 8.364, 15.505], [8.994, 2.49, 24.48], [7.255, 3.881, 15.629], [1.93, 5.728, 21.868], [4.55, 1.38, 22.927], [0.361, 4.185, 18.33], [8.44, 1.572, 17.301], [8.272, 1.018, 23.361], [4.196, 1.246, 12.808], [10.248, 9.466, 21.521], [8.396, 4.145, 23.576], [6.83, 4.073, 20.184], [1.144, 0.628, 20.241], [3.785, 0.15, 20.38], [2.553, 7.761, 22.658], [1.548, 9.692, 22.407], [7.446, 3.014, 18.505], [4.454, 1.45, 18.649], [8.009, 2.292, 11.903], [7.654, 1.207, 13.7], [9.387, 4.189, 13.974], [0.131, 6.428, 13.818], [6.752, 8.306, 13.94], [10.196, 5.746, 19.524], [3.888, 10.328, 15.171], [8.974, 1.152, 14.706], [5.225, 9.207, 12.713], [6.995, 4.725, 13.529], [1.506, 3.635, 19.894], [1.738, 5.648, 17.705], [2.332, 1.403, 16.092], [10.012, 0.514, 18.522], [4.925, 4.653, 14.405], [4.329, 9.021, 16.738], [7.386, 10.256, 16.358], [7.257, 2.61, 13.175], [6.384, 0.488, 14.426]]}, "structure_after_r2SCAN": {"cell_angstrom": [10.5, 10.5, 30.0], "elements": "Si O O Si Si Si Si O O Si Si O Si O O O O O O Si O O Si O O O O Si O Si O Si O O O O O O Si O O O Si O Si O Si Si O Si O Si Si O O Si O O O O O O O Si O Si O O O O O O O O O O Hf O O O O O O Hf Hf O Hf Hf Hf Hf O Hf O O Hf Hf Hf O O O O O O Hf Hf O O O O O O O Hf O O Hf O O O O O Hf O Hf O O O O O O O Hf O Hf O Hf Hf O O O Hf O Hf Hf Be Be O O Lu O O O O Lu O O Lu Lu O Lu Lu O O", "tags": "1110011111001010100011011001101010001010101110000111001010011011011101011112112112111111121112112111212211211121221112212111221212211211211122111111111111111111111", "positions_angstrom": [[4.704, 0.944, 14.276], [4.72, 5.089, 10.602], [2.579, 9.451, 12.028], [3.596, 3.694, 6.86], [5.059, 10.08, 8.68], [3.16, 6.2, 18.064], [3.301, 4.888, 13.806], [8.336, 8.619, 11.542], [8.288, 0.753, 11.987], [1.502, 10.518, 12.552], [6.963, 6.134, 8.447], [6.933, 4.547, 8.738], [9.189, 10.036, 11.397], [4.485, 0.013, 5.469], [3.387, 6.049, 12.701], [4.47, 0.942, 7.983], [6.216, 4.77, 17.768], [0.477, 1.61, 8.127], [4.698, 9.013, 7.532], [1.615, 8.083, 7.318], [2.234, 5.979, 10.381], [10.271, 5.86, 9.572], [4.222, 6.594, 6.812], [8.211, 3.484, 10.95], [7.357, 6.429, 14.826], [10.227, 4.294, 7.469], [6.672, 10.283, 8.846], [4.124, 9.135, 11.499], [2.721, 3.494, 13.18], [5.058, 1.201, 6.466], [4.16, 5.816, 16.877], [3.952, 9.093, 6.068], [9.871, 10.359, 9.956], [4.401, 7.62, 5.532], [2.312, 8.982, 6.109], [0.42, 6.954, 7.246], [4.267, 2.273, 15.126], [8.428, 6.353, 7.744], [4.522, 3.618, 9.916], [5.656, 6.439, 7.555], [-0.03, 9.854, 12.473], [4.059, 3.789, 8.407], [3.004, 2.28, 12.154], [3.409, 2.846, 10.737], [7.312, 3.285, 9.656], [4.502, 2.638, 6.016], [7.608, 0.792, 7.947], [0.862, 3.185, 7.944], [8.03, 2.126, 8.819], [7.698, 7.088, 11.345], [1.439, 0.471, 14.122], [0.953, 5.026, 10.312], [9.959, 5.845, 7.985], [2.048, 3.235, 6.844], [8.766, 5.988, 11.946], [10.395, 0.1, 8.38], [7.142, 6.96, 9.835], [1.39, 3.783, 9.37], [3.802, 5.15, 6.211], [4.409, 10.014, 10.143], [4.127, 7.668, 10.797], [8.996, 0.065, 7.518], [0.476, 4.64, 11.81], [3.643, 6.199, 11.118], [0.916, 9.347, 8.119], [9.946, 5.321, 12.865], [5.852, 2.735, 10.11], [6.499, 6.776, 12.367], [6.688, 1.162, 6.631], [2.3, 5.31, 14.98], [2.917, 7.122, 7.727], [5.585, 10.227, 18.027], [2.977, 8.131, 20.755], [5.789, 2.337, 17.346], [8.746, 10.496, 20.185], [6.721, 0.416, 24.475], [7.669, 5.804, 16.624], [7.455, 6.791, 18.493], [8.651, 6.192, 22.835], [0.388, 8.928, 19.243], [6.319, 1.678, 19.644], [9.915, 4.152, 22.094], [1.662, 1.427, 11.791], [0.835, 6.545, 15.571], [9.328, 7.657, 18.644], [3.066, 7.86, 18.107], [4.844, 3.862, 16.335], [5.984, 5.89, 19.627], [0.156, 2.496, 21.102], [5.248, 5.992, 23.345], [9.114, 7.748, 20.716], [5.617, 2.492, 21.498], [3.858, 5.64, 19.482], [3.561, 9.584, 23.303], [6.873, 10.129, 19.705], [10.308, 6.081, 21.54], [7.587, 7.77, 22.129], [4.063, 2.833, 20.177], [2.949, 0.17, 17.768], [8.363, 9.383, 18.005], [6.633, 4.994, 24.319], [0.419, 3.097, 16.504], [0.353, 7.693, 22.599], [5.481, 10.035, 23.285], [2.366, 9.403, 19.396], [6.471, 8.408, 20.489], [7.395, 2.859, 22.385], [8.514, 9.153, 14.899], [9.554, 2.711, 19.362], [6.194, 6.218, 21.592], [1.973, 2.655, 22.22], [9.628, 6.691, 16.81], [2.725, 0.727, 22.047], [6.046, 8.063, 23.455], [6.016, 8.577, 15.887], [10.341, 9.896, 14.916], [8.831, 4.275, 17.426], [6.366, 0.448, 21.668], [4.607, 4.279, 22.322], [0.35, 0.289, 16.578], [3.494, 6.724, 23.847], [2.9, 4.235, 21.184], [3.315, 2.884, 17.418], [9.054, 2.941, 15.607], [8.53, 9.45, 22.746], [9.874, 0.984, 22.19], [1.164, 8.407, 15.452], [8.886, 2.579, 24.424], [7.177, 3.945, 15.595], [1.822, 5.818, 21.812], [4.441, 1.47, 22.871], [0.259, 4.26, 18.288], [8.332, 1.636, 17.251], [8.163, 1.108, 23.306], [4.132, 1.285, 12.777], [10.139, 9.55, 21.475], [8.287, 4.235, 23.52], [6.724, 4.145, 20.13], [1.036, 0.73, 20.179], [3.672, 0.235, 20.32], [2.444, 7.851, 22.603], [1.44, 9.782, 22.351], [7.345, 3.085, 18.448], [4.349, 1.529, 18.597], [7.982, 2.322, 11.904], [7.578, 1.248, 13.69], [9.325, 4.248, 13.94], [0.068, 6.489, 13.776], [6.706, 8.343, 13.91], [10.102, 5.828, 19.474], [3.801, 10.385, 15.124], [8.906, 1.201, 14.665], [5.154, 9.231, 12.697], [6.916, 4.768, 13.499], [1.398, 3.713, 19.848], [1.644, 5.703, 17.652], [2.222, 1.469, 16.061], [9.908, 0.6, 18.48], [4.832, 4.698, 14.361], [4.217, 9.06, 16.67], [7.281, 10.312, 16.341], [7.201, 2.647, 13.158], [6.302, 0.545, 14.399]]}, "run_times": ["melt and quench of 2 cells with the learned potential PET-MAD, 64 runs (163 atoms): 2,660 to 5,688 s each on 4 vCPUs (AMD EPYC, Intel Xeon).", "r²SCAN relaxation, 128 runs (163 atoms): 134 to 571 s each on 16 vCPUs (AMD EPYC, Intel Xeon).", "HSE06 single point, 4 runs (163 atoms): 427 to 854 s each on 16 vCPUs (AMD EPYC, Intel Xeon)."]}